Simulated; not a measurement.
{"formula": "Ag6Au2In", "space_group": "C2/c", "property": "plasma frequency and Fermi velocity", "method": {"name": "r²SCAN", "program": "The DFT code and BoltzTraP2 26.3.1", "known_error": "In our tests on 28 metals, its plasma frequencies missed the measured ones by 13% in the median and were mostly too high, most of all in the magnets Fe and FeSn, at 1.7 and 2.6 times the measured."}, "notes": ["BoltzTraP2 interpolated the bands from 10333 irreducible k-points. The sums over the Fermi surface are at 300 K, without spin–orbit coupling. The plasma frequency is Drude's, unscreened. All electrons are taken to have one mean free path λ, which isn't calculated. Correlations that make electrons heavier are left out."], "structure": {"cell": {"a": 10.668, "b": 9.903, "c": 7.575, "beta": 125.95}, "sites": [["Ag", "8f", 0.0473, 0.1276, 0.4702], ["Ag", "8f", 0.1072, 0.3971, 0.192], ["Ag", "8f", 0.2292, 0.3567, 0.6331], ["Au", "8f", 0.1781, 0.1089, 0.9279], ["In", "4e", 0, 0.6547, 0.25]], "relaxed_in": "r²SCAN", "starting_structure": "a calculated one from the Alexandria database"}, "values": {"plasma_frequency_eV": 6.24, "rms_fermi_velocity_1e5_m_per_s": 10.4, "resistivity_times_mean_free_path_1e-16_ohm_m2": 13.8, "lowest_plasma_frequency_eV": 5.89, "highest_plasma_frequency_eV": 6.42, "resistivity_times_mean_free_path_along_best_axis_1e-16_ohm_m2": 12.8, "resistivity_times_mean_free_path_along_worst_axis_1e-16_ohm_m2": 15.2}, "ground_state": {"method": "r²SCAN", "program": "dft", "energy_above_hull_meV_per_atom": 49, "magnetic_order": "none"}, "notes_on_the_results": {"notes": ["The plasma frequency is 6.42 eV at 6° from the normal to the bc plane, 6.41 along b and 5.89 at 6° from c, with a root mean square of 6.24. On their own k-mesh, these sums have 0.25 states per eV and atom at the Fermi level.", "The resistivity times λ is 12.8 × 10⁻¹⁶ Ω m² at 3° from the normal to the bc plane, 13.5 along b and 15.2 at 3° from c, with a harmonic mean of 13.8."]}, "run_times": {"this_property": ["r²SCAN single point with band energies, 40 runs (18 atoms, 150 k-points): from 36 s (bands at 320 k-points) to 3.2 min (bands at 492 k-points) on 16 vCPUs, summing to 77 min.", "BoltzTraP2, band interpolation and Boltzmann transport, 4 runs (18 atoms, 7 bands): from 9 s (76 irreducible k-points) to 18 s (1,288 irreducible k-points) on 4 vCPUs (Intel Xeon), summing to 52 s.", "BoltzTraP2, band interpolation and Boltzmann transport, 2 runs (18 atoms, 7 bands): 58 s (3,588 irreducible k-points) and 5.3 min (10,333 irreducible k-points) on 32 vCPUs.", "Together these used 24 vCPU-hours."]}}